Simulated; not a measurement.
{"formula": "Pd0.254Au0.746", "space_group": "Fm-3m", "property": "random alloy", "of": {"alloy": "Pd1-xAux", "x": 0.746}, "method": {"name": "r²SCAN on a special quasirandom cell of 63 atoms, at 0 K and without the entropy of mixing", "program": "The DFT code, and icet 4.0 for the arrangement", "known_error": "In our tests on eight alloys of two metals, the mixing energy missed the measured or fitted one by 17 meV per atom on average, and by 48 in Cu–Au."}, "notes": ["The cell's spins were started in the ferromagnetic order that was found for Pd. No other start was tried, so a lower state may exist, and a real alloy's spins may be disordered. The mixing energy is taken from each end member's own lowest state, which for Au has no moments.", "The distances are means over each shared site's 12 nearest atoms.", "The formation energy is relative to fcc Au and fcc Pd (ferromagnetic in r²SCAN, unlike the real metal; the moments lower it by about 10 meV per atom).", "Our list of phases has no other structure of this formula, so none was compared."], "structure": {"cell": {"a": 4.067}, "sites": [[{"Pd": 0.254, "Au": 0.746}, "4a", 0, 0, 0]], "relaxed_in": "r²SCAN", "starting_structure": "one between the relaxed Pd and Au, both begun in the structure of Pd, which is a measured one from the Crystallography Open Database"}, "values": {"mixing_energy_meV_per_atom": -75.1, "interaction_parameter_eV_per_shared_site": -0.397, "formation_energy_eV_per_atom": -0.075, "net_spin_moment_μB_per_atom": 0.0, "density_g_per_cm3": 17.18, "volume_Å3_per_atom": 16.82, "volume_above_vegards_law_percent": -0.2, "mean_nearest_neighbour_distances_Å": {"Pd–Pd": 2.87, "Pd–Au": 2.86, "Au–Au": 2.89}}, "ground_state": {"method": "r²SCAN", "program": "dft", "energy_above_hull_meV_per_atom": 21}, "notes_on_the_results": {"notes": ["Among measured and predicted phases the hull is of PdAu3 (P4/mmm) and Pd3Au8 (C2/m), and lies 96 meV per atom below the end members in this structure, from which the mixing energy is taken.", "The mixing energy takes the end members on their usual meshes, and would be −73.1 meV per atom with them on the cell's own k-points. In our tests on small cells of metals, the k-points left errors of up to 4 meV per atom in the mixing energy.", "The cell ended with next to no moment.", "The structure is the supercell's average, in Pd's symmetry, and the atoms lie up to 0.09 Å from its sites. A learned potential took the relaxation's first steps, and DFT finished it."]}, "run_times": {"this_property": ["r²SCAN single point, 15 runs: from 1 s (1 atom, 15×15×15 k-mesh, light settings) to 44 s (1 atom, 6,300 k-points, spin-polarised) on 4 vCPUs, summing to 3.0 min.", "r²SCAN single point (63 atoms, 100 k-points): 21 min on 16 vCPUs (AMD EPYC).", "r²SCAN relaxation, 7 runs (1 atom): from 2 s (2,000 k-points, 4 steps) to 19 s (24×24×24 k-mesh, spin-polarised, 4 steps) on 4 vCPUs, summing to 55 s.", "r²SCAN relaxation, 2 runs (63 atoms, 48 k-points, spin-polarised, 4 steps): 3.1 to 3.3 h each on 16 vCPUs (AMD EPYC).", "r²SCAN single point with band energies, 2 runs (1 atom): 2 s (14×14×14 k-mesh, bands at 332 k-points) and 10 s (24×24×24 k-mesh, bands at 413 k-points, spin-polarised) on 4 vCPUs (Intel Xeon).", "The learned potential PET-MAD, first guess at the structure, which DFT may not use (1 atom): 12 s on 4 vCPUs (Intel Xeon).", "The learned potential PET-OMat, relaxations of the shaken end members, with the choice of their supercell (63 atoms): 36 s on 4 vCPUs (Intel Xeon).", "icet and the learned potential PET-OMat, search for a special quasirandom structure, and its relaxation to start DFT from (63 atoms): 21 s on 4 vCPUs (Intel Xeon).", "Together these used 108 vCPU-hours.", "Its runs, timed or not, include those on its pure end members."]}}